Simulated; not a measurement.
{"formula": "C12H13F3N2O4", "space_group": "P2_1", "property": "effective masses", "method": {"name": "r²SCAN+rVV10 without spin–orbit coupling or phonons, as the bare bands' conductivity masses, averaged over each edge's carriers at 300 K", "program": "The DFT code and BoltzTraP2 26.3.1"}, "notes": ["A carrier's mass is the harmonic mean over directions.", "The distance to the next band is the least at one k-point, among the states within 0.1 eV of the edge.", "A density-of-states mass gives the effective density of states at 300 K, and can lie under the conductivity mass where a band isn't parabolic.", "Values are capped at 50 mₑ. A heavier mass is only rough, and the interpolation's noise can make it far too light.", "Coordinates of k are in the reciprocal axes of the conventional cell.", "The remaining notes are on the crystal's structure and ground state.", "In a crystal of molecules, the gap in r²SCAN+rVV10 was typically 35 to 45% narrower than by G₀W₀ in our tests."], "structure": {"cell": {"a": 7.796, "b": 5.872, "c": 13.6, "beta": 93.12}, "sites": [["C", "2a", 0.0114, -0.0069, 0.3718], ["C", "2a", 0.143, 0.5933, 0.038], ["C", "2a", 0.1648, 0.7231, 0.1234], ["C", "2a", 0.1758, 0.1335, 0.3991], ["C", "2a", 0.2126, 0.6659, 0.9513], ["C", "2a", 0.2525, 0.9293, 0.1211], ["C", "2a", 0.2906, 0.1145, 0.7931], ["C", "2a", 0.3068, 0.8675, 0.9498], ["C", "2a", 0.3241, 1, 0.0349], ["C", "2a", 0.3499, 0.0604, 0.6911], ["C", "2a", 0.3926, 0.9465, 0.8598], ["C", "2a", 0.4005, 0.8109, 0.7012], ["H", "2a", 0.0732, 0.4336, 0.0388], ["H", "2a", 0.1176, 0.6618, 0.1919], ["H", "2a", 0.1534, 0.0807, 0.7954], ["H", "2a", 0.1948, 0.5642, 0.8853], ["H", "2a", 0.2495, 0.078, 0.6323], ["H", "2a", 0.2691, 1.0331, 0.1869], ["H", "2a", 0.3161, 0.2903, 0.8151], ["H", "2a", 0.3449, 0.4922, 0.4071], ["H", "2a", 0.3508, 0.7684, 0.4415], ["H", "2a", 0.3963, 0.1575, 0.0335], ["H", "2a", 0.4772, 0.1052, 0.5256], ["H", "2a", 0.5294, 0.8616, 0.3329], ["H", "2a", 0.5197, 1.0163, 0.8805], ["O", "2a", 0.1909, 0.3183, 0.357], ["O", "2a", 0.2727, 0.0395, 0.4639], ["O", "2a", 0.4214, 0.7516, 0.7958], ["O", "2a", 0.422, 0.6773, 0.6353], ["N", "2a", 0.4264, 0.6331, 0.42], ["N", "2a", 0.5052, 0.1936, 0.6735], ["F", "2a", 0.0744, 0.5677, 0.7104], ["F", "2a", 0.0491, 0.7721, 0.3572], ["F", "2a", 0.097, 0.5011, 0.5546]], "relaxed_in": "r²SCAN+rVV10", "starting_structure": "a measured one from the Crystallography Open Database"}, "values": {"electron_mass_mₑ": 7.5, "electron_masses_by_direction_mₑ": {"along b": 4.0, "along a": 7.4, "normal to the ab plane": "over 50"}, "electron_density_of_states_mass_mₑ": 5.6, "effective_density_of_conduction_states_at_300_K_per_cm3": 3.3e+20, "conduction_bottom_at": "zone-boundary point k = (0.5, 0, −0.5)", "distance_to_the_next_conduction_band_eV": 0.01, "hole_mass_mₑ": 13, "hole_masses_by_direction_mₑ": {"at 15° from a": 11, "along b": 13, "at 15° from the normal to the ab plane": 19}, "hole_density_of_states_mass_mₑ": 11, "effective_density_of_valence_states_at_300_K_per_cm3": 8.9e+20, "valence_top_at": "zone-boundary point k = (0.5, 0, 0)", "distance_to_the_next_valence_band_eV": 0.0}, "ground_state": {"method": "r²SCAN+rVV10", "program": "dft", "energy_above_hull_meV_per_atom": 276, "magnetic_order": "none"}, "notes_on_the_results": {"notes": ["Electrons, whose edge lies at the zone-boundary point k = (0.5, 0, −0.5): 4.01 mₑ along b, 7.43 along a and 65 normal to the ab plane, with a harmonic mean of 7.51. Their density-of-states mass, with all bands and valleys, is 5.60 mₑ. At the edge's own wavevector, the next band lies 0.09 eV higher. Among the states within 0.1 eV of the edge, that vertical distance falls to about 0.01 eV.", "The valence band comes within 0.02 eV of its top at the zone-boundary point k = (0.5, 0, −0.5) too.", "The remaining notes are on the crystal's structure and ground state.", "Its volume ends 9% smaller than in the measured structure from which it began. The calculation leaves out thermal and zero-point expansion."], "on_the_method": {"known_error": "We have no test on crystals of molecules or on bands as narrow as its electrons' and holes', whose masses depend strongly on the functional, and whose real carriers often hop as small polarons."}}, "run_times": {"this_property": ["r²SCAN+rVV10 single point with band energies, 6 runs (68 atoms, 18 k-points): from 26 s (bands at 2 k-points) to 5.2 min (bands at 320 k-points) on 16 vCPUs (Intel Xeon), summing to 16 min.", "BoltzTraP2, band interpolation and Boltzmann transport (68 atoms, 12 bands, 316 irreducible k-points): 3 s on 4 vCPUs (AMD EPYC).", "Together these used 4.2 vCPU-hours."]}}